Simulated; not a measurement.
{"material": "amorphous SiO₂/largely crystalline HfO₂ with an oxide layer of 50% In and 50% Nb, at 10.9×10¹⁴ cations/cm²", "family": "thinner and thicker dipole layers between amorphous silica and largely crystalline hafnia", "design": {"dopant": "Nb", "codopant": "In", "share": 50, "cations": 12}, "added_cations_1e14_per_cm2": {"In": 5.44, "Nb": 5.44}, "method": "Learned potentials made this structure. NEP89 quenched the two films, and PET-MAD relaxed them, and then, with every mass set to 25 u, melted the middle of the stack at 5000 K, held it at 3200 K for 4.5 ps, cooled it to 1400 K in 9 ps and then to 100 K, and relaxed it. r²SCAN at 500 eV (PAW, Γ point, dipole correction) then relaxed it for up to 12 steps, towards 0.12 eV/Å. Atoms tagged 0 stayed where the potentials put them, and those tagged 2 moved as one body. The undoped stacks' and crystalline oxides' values were calculated beforehand in the DFT code, with the same PAW files. A threshold shift is the vacuum step of a blank, which is the same stack with a layer of HfO₂, less this stack's. The blank's layer has as many cations as this one. What HSE06 adds to the blank is taken from a blank with eight. No cell was tested for whether bonds still join the silica to the hafnia.", "check_against_measurements": "At this dose the method failed its check. With La, Al and Y, mean shifts from the blank were 0.37 V off, where predicting no shift gives 0.29, though the three came out in the measured order. From the stack with no layer, which wasn't the check's zero, they were 0.20 V off. The measured values were interpolated or scaled from other doses, and the other elements and quantities are unchecked at this one. No measured shift was compared for In. No measured shift was compared for Nb.", "limits": "There is no silicon channel, gate metal or fixed charge, and the layer was put at the interface by hand. The potentials have no explicit long-range electrostatics. PET-MAD's energies favour large dipoles more than r²SCAN's do, so it probably exaggerates differences between layers. The slab's free faces can set its gap. The melt's height is fixed by an assumed volume for each oxide, which the added thickness mostly repeats.", "note": "This is one small glass. Its step scatters from glass to glass by 0.6 to 1.2 V, depending on the layer, so only the mean of many is a prediction. A state's shares are as the DFT code divides it among the atoms, and another division would give other shares.", "zero_of_the_shifts": "The blank only adds HfO₂ to HfO₂, which should shift nothing, yet its vacuum step lies 0.41 ± 0.05 V from that of the stack with no layer, for an unknown cause. So the zero of these shifts is unsure by about that much, and those from the blank were mostly more negative than the measured ones. This layer's mean shift is negative from the blank and positive from the stack with no layer, so the calculation doesn't show which way it moves a threshold.", "threshold_shift_of_all_cells_V": {"mean": -0.185, "standard_error": 0.071, "cells": 127, "mean_from_the_stack_with_no_layer": 0.226}, "r2SCAN": {"vacuum_step_hafnia_less_silica_eV": -0.987, "slab_gap_eV": 3.276, "highest_filled_state_shares": {"O": 0.96, "Si": 0.0, "Hf": 0.04, "Nb": 0.0, "In": 0.0}, "lowest_empty_state_shares": {"O": 0.29, "Si": 0.0, "Hf": 0.03, "Nb": 0.65, "In": 0.03}, "threshold_shift_V": -0.482, "largest_force_left_eV_per_angstrom": 0.433, "dopants": {"In": {"effective_coordination_number": 5.3, "oxygen_bond_angstrom": 2.142, "share_of_its_oxygens_on_Si": 0.1, "share_of_its_oxygens_on_Hf": 0.8}, "Nb": {"effective_coordination_number": 4.36, "oxygen_bond_angstrom": 1.913, "share_of_its_oxygens_on_Si": 0.18, "share_of_its_oxygens_on_Hf": 0.68}}, "Si_O_Si_bridges": 45, "oxygens_on_one_Si": 7, "O_O_bonds": 0}, "structure_from_the_learned_potentials": {"cell_angstrom": [10.5, 10.5, 31.0], "elements": "O O Si O O O O O O O Si O O O Si Si O O Si Si O O Si Si O O Si O Si Si O Si Si Si Si Si O Si Si O Si O Si O O O O O Si O O O O O O Si O O O O O O O Si O O Si O O O O O O Hf Hf Hf O O O Hf O O O O O Hf O O O Hf Hf Hf O O O Hf O O O O O Hf O O O O O O O Hf O O O O Hf O Hf O O Hf Hf O O O Hf O O O O O Hf O Hf Hf Hf Hf O Hf O O O Hf O Hf Nb In O In O O O O O O O O Nb O O Nb O O Nb Nb Nb In In In O O In O O O O O O O O O", "tags": "101000101101001011110110100000111000111111111010111100001000001000010111221122212111221111121222212112122121221211111212211122222221111211122221111111111111111111111111111111111111", "positions_angstrom": [[8.427, 8.822, 10.168], [10.096, 2.97, 6.259], [1.128, 9.697, 11.398], [10.276, 7.886, 8.383], [8.275, 9.634, 7.739], [0.673, 5.413, 7.501], [8.356, 4.843, 10.559], [6.567, 9.819, 5.594], [1.145, 6.307, 9.966], [10.428, 1.868, 15.965], [7.968, 6.648, 6.608], [9.626, 1.977, 13.6], [10.433, 0.871, 7.804], [6.603, 4.826, 8.6], [6.377, 7.599, 12.23], [10.237, 1.318, 6.249], [5.749, 1.534, 12.072], [0.889, 0.638, 12.107], [0.137, 2.781, 14.627], [2.353, 5.548, 10.737], [8.426, 7.992, 5.752], [3.128, 2.562, 11.499], [6.584, 2.779, 11.53], [3.906, 7.888, 8.158], [3.486, 6.638, 11.129], [9.047, 0.356, 5.625], [1.273, 0.52, 8.635], [5.052, 3.951, 6.779], [8.095, 9.594, 6.126], [8.754, 8.41, 8.691], [5.8, 4.095, 10.96], [3.788, 8.232, 11.112], [3.094, 2.787, 9.849], [2.573, 0.771, 6.095], [4.541, 2.48, 7.23], [5.128, 10.182, 6.26], [2.554, 9.061, 11.75], [9.958, 1.409, 12.126], [8.849, 9.194, 11.669], [8.804, 0.308, 11.828], [6.784, 5.18, 10.209], [5.134, 8.592, 11.917], [2.634, 3.466, 12.79], [2.85, 4.389, 9.709], [2.0, 4.824, 12.158], [2.347, 10.496, 7.531], [7.297, 3.391, 12.91], [4.578, 6.407, 8.009], [8.958, 3.388, 10.112], [6.855, 7.074, 17.053], [6.508, 6.611, 10.928], [7.65, 2.41, 10.337], [7.896, 7.128, 8.177], [5.435, 1.147, 6.941], [3.135, 2.264, 6.434], [9.962, 4.317, 7.222], [1.796, 9.554, 16.387], [4.354, 2.448, 8.836], [2.32, 7.533, 7.92], [6.473, 6.124, 6.251], [8.878, 5.3, 6.498], [1.109, 0.936, 5.414], [4.038, 8.634, 9.574], [0.96, 6.769, 8.395], [9.624, 3.639, 8.668], [4.681, 8.892, 7.145], [5.628, 5.337, 7.402], [1.862, 1.874, 9.321], [3.78, 10.468, 5.336], [7.754, 8.408, 12.545], [1.514, 2.852, 13.81], [1.001, 9.936, 9.792], [5.947, 5.599, 23.654], [7.202, 2.097, 25.235], [8.582, 3.785, 19.554], [6.189, 2.049, 21.504], [8.67, 5.601, 23.84], [5.948, 2.098, 23.653], [5.91, 0.348, 25.61], [3.475, 7.509, 20.295], [5.908, 7.354, 25.61], [10.148, 0.311, 21.83], [4.852, 3.728, 22.008], [10.062, 3.919, 21.954], [0.655, 3.85, 25.602], [9.786, 7.35, 24.128], [4.414, 0.318, 17.905], [9.918, 7.282, 21.94], [7.303, 5.854, 19.669], [3.458, 0.404, 19.93], [5.898, 2.169, 17.963], [7.204, 9.096, 25.235], [7.471, 1.828, 19.595], [3.422, 2.1, 23.85], [5.95, 9.095, 23.652], [9.785, 3.85, 24.127], [0.656, 0.349, 25.602], [10.131, 8.973, 19.821], [8.672, 9.099, 23.842], [2.718, 1.864, 21.085], [0.1, 7.416, 17.553], [4.534, 7.352, 24.14], [2.232, 4.183, 21.733], [8.352, 7.348, 25.658], [3.097, 3.85, 25.662], [4.752, 5.26, 20.104], [5.909, 3.852, 25.61], [2.21, 5.686, 19.666], [8.349, 3.85, 25.654], [1.947, 9.098, 25.235], [10.013, 2.063, 19.806], [0.655, 7.35, 25.602], [4.941, 9.344, 19.966], [4.801, 7.253, 18.641], [6.176, 5.52, 21.55], [7.562, 9.038, 19.687], [0.814, 2.198, 17.895], [0.698, 5.594, 23.646], [4.812, 7.366, 21.9], [1.948, 5.597, 25.234], [7.204, 5.6, 25.235], [1.597, 4.174, 16.581], [7.472, 0.315, 21.621], [7.338, 3.832, 21.335], [9.785, 0.35, 24.129], [3.42, 9.102, 23.849], [3.096, 0.35, 25.664], [3.42, 5.601, 23.848], [0.695, 2.098, 23.648], [8.351, 0.348, 25.657], [4.536, 0.35, 24.141], [4.934, 0.399, 21.996], [8.68, 7.338, 20.278], [8.891, 0.299, 20.117], [6.187, 9.174, 21.544], [4.536, 3.852, 24.138], [2.284, 8.338, 18.793], [5.732, 5.525, 18.222], [4.574, 5.789, 16.211], [0.697, 9.095, 23.647], [8.668, 2.099, 23.841], [1.949, 2.099, 25.234], [3.094, 7.35, 25.663], [0.779, 5.613, 21.453], [0.824, 9.052, 18.03], [5.027, 1.739, 13.931], [9.783, 0.196, 17.873], [0.861, 8.973, 21.597], [2.461, 1.744, 16.543], [2.023, 7.156, 21.714], [2.14, 3.191, 19.032], [7.111, 3.829, 18.12], [7.73, 2.301, 15.676], [5.091, 2.185, 15.969], [6.995, 0.335, 17.355], [7.02, 5.137, 15.285], [3.349, 3.775, 20.326], [10.045, 2.671, 11.092], [8.666, 9.859, 15.214], [5.724, 7.063, 15.551], [1.701, 0.463, 18.819], [2.734, 9.444, 21.024], [3.323, 0.148, 16.249], [8.629, 0.635, 16.351], [7.963, 3.811, 14.618], [0.754, 2.222, 21.551], [0.829, 5.469, 18.015], [3.536, 3.757, 16.078], [9.897, 5.669, 19.853], [4.893, 2.142, 19.84], [5.904, 9.018, 18.068], [9.954, 3.791, 18.039], [3.732, 0.249, 14.466], [4.572, 3.829, 17.944], [4.985, 8.725, 16.003], [7.309, 7.35, 21.732], [5.992, 6.928, 13.652], [3.888, 3.58, 13.838], [9.824, 4.205, 14.763], [10.4, 8.739, 11.884]]}, "structure_after_r2SCAN": {"cell_angstrom": [10.5, 10.5, 31.0], "elements": "O O Si O O O O O O O Si O O O Si Si O O Si Si O O Si Si O O Si O Si Si O Si Si Si Si Si O Si Si O Si O Si O O O O O Si O O O O O O Si O O O O O O O Si O O Si O O O O O O Hf Hf Hf O O O Hf O O O O O Hf O O O Hf Hf Hf O O O Hf O O O O O Hf O O O O O O O Hf O O O O Hf O Hf O O Hf Hf O O O Hf O O O O O Hf O Hf Hf Hf Hf O Hf O O O Hf O Hf Nb In O In O O O O O O O O Nb O O Nb O O Nb Nb Nb In In In O O In O O O O O O O O O", "tags": "101000101101001011110110100000111000111111111010111100001000001000010111221122212111221111121222212112122121221211111212211122222221111211122221111111111111111111111111111111111111", "positions_angstrom": [[8.441, 8.881, 10.157], [10.096, 2.97, 6.259], [1.125, 9.646, 11.402], [10.276, 7.886, 8.383], [8.275, 9.634, 7.739], [0.673, 5.413, 7.501], [8.381, 4.753, 10.604], [6.567, 9.819, 5.594], [1.15, 6.293, 9.966], [10.697, 1.417, 15.744], [7.968, 6.648, 6.608], [9.668, 2.019, 13.676], [10.433, 0.871, 7.804], [6.603, 4.826, 8.6], [6.42, 7.45, 12.137], [10.237, 1.318, 6.249], [5.634, 1.298, 11.562], [0.886, 0.557, 12.158], [0.441, 2.814, 14.819], [2.372, 5.515, 10.699], [8.426, 7.992, 5.752], [3.114, 2.462, 11.366], [6.586, 2.574, 11.36], [3.906, 7.888, 8.158], [3.517, 6.588, 11.067], [9.047, 0.356, 5.625], [1.273, 0.52, 8.635], [5.052, 3.951, 6.779], [8.095, 9.594, 6.126], [8.754, 8.41, 8.691], [5.887, 4.017, 10.986], [3.803, 8.177, 11.107], [3.065, 2.779, 9.768], [2.573, 0.771, 6.095], [4.541, 2.48, 7.23], [5.128, 10.182, 6.26], [2.553, 8.99, 11.728], [9.985, 1.389, 12.226], [8.849, 9.172, 11.687], [8.809, 0.28, 11.937], [6.828, 5.103, 10.198], [5.132, 8.429, 11.989], [2.658, 3.333, 12.668], [2.842, 4.38, 9.641], [2.114, 4.767, 12.121], [2.347, 10.496, 7.531], [7.207, 2.846, 12.903], [4.578, 6.407, 8.009], [8.993, 3.316, 10.105], [7.071, 6.639, 16.489], [6.546, 6.591, 10.764], [7.692, 2.328, 10.182], [7.896, 7.128, 8.177], [5.435, 1.147, 6.941], [3.135, 2.264, 6.434], [9.962, 4.317, 7.222], [2.033, 8.953, 15.936], [4.354, 2.448, 8.836], [2.32, 7.533, 7.92], [6.473, 6.124, 6.251], [8.878, 5.3, 6.498], [1.109, 0.936, 5.414], [4.079, 8.619, 9.584], [0.96, 6.769, 8.395], [9.624, 3.639, 8.668], [4.681, 8.892, 7.145], [5.628, 5.337, 7.402], [1.812, 1.924, 9.229], [3.78, 10.468, 5.336], [7.733, 8.331, 12.497], [1.456, 2.735, 13.536], [1.032, 9.948, 9.802], [6.425, 4.87, 23.203], [7.68, 1.368, 24.785], [8.966, 3.023, 19.209], [6.613, 1.349, 21.053], [9.148, 4.872, 23.39], [6.426, 1.369, 23.203], [6.388, -0.381, 25.16], [3.902, 6.755, 19.794], [6.386, 6.625, 25.159], [10.622, -0.433, 21.424], [5.316, 3.012, 21.547], [10.548, 3.184, 21.501], [1.133, 3.121, 25.151], [10.264, 6.62, 23.678], [4.796, -0.266, 17.456], [10.399, 6.571, 21.507], [7.73, 5.2, 19.213], [3.946, -0.308, 19.483], [6.301, 1.46, 17.373], [7.682, 8.367, 24.785], [7.951, 1.086, 19.205], [3.9, 1.371, 23.399], [6.428, 8.365, 23.201], [10.263, 3.12, 23.677], [1.134, -0.38, 25.152], [10.6, 8.248, 19.386], [9.15, 8.369, 23.391], [3.183, 1.192, 20.556], [0.447, 6.687, 17.121], [5.012, 6.623, 23.689], [2.735, 3.501, 21.184], [8.83, 6.618, 25.208], [3.575, 3.12, 25.211], [5.191, 4.566, 19.637], [6.387, 3.123, 25.16], [2.641, 4.989, 19.117], [8.827, 3.12, 25.203], [2.425, 8.369, 24.785], [10.468, 1.287, 19.446], [1.133, 6.62, 25.152], [5.445, 8.703, 19.489], [5.283, 6.568, 18.232], [6.603, 4.831, 21.094], [8.037, 8.335, 19.31], [1.146, 1.344, 17.622], [1.176, 4.864, 23.195], [5.274, 6.66, 21.41], [2.426, 4.868, 24.783], [7.682, 4.87, 24.784], [1.65, 3.594, 15.88], [7.911, -0.406, 21.249], [7.787, 3.138, 20.95], [10.263, -0.379, 23.679], [3.898, 8.373, 23.399], [3.574, -0.379, 25.214], [3.898, 4.872, 23.397], [1.173, 1.368, 23.197], [8.829, -0.381, 25.206], [5.014, -0.379, 23.69], [5.356, -0.306, 21.522], [9.131, 6.625, 19.874], [9.309, -0.442, 19.765], [6.638, 8.446, 21.105], [5.014, 3.123, 23.688], [2.735, 7.587, 18.256], [6.197, 4.832, 17.718], [4.515, 5.265, 15.881], [1.175, 8.366, 23.197], [9.146, 1.37, 23.391], [2.427, 1.37, 24.783], [3.572, 6.62, 25.212], [1.244, 4.883, 21.013], [1.221, 8.294, 17.604], [5.054, 1.333, 13.476], [10.197, -0.51, 17.461], [1.353, 8.249, 21.156], [2.773, 1.129, 16.201], [2.499, 6.412, 21.251], [2.496, 2.532, 18.481], [7.422, 3.119, 17.881], [7.956, 1.746, 15.745], [5.368, 1.621, 15.512], [7.392, -0.414, 16.893], [6.89, 4.368, 15.418], [3.822, 3.063, 19.748], [10.043, 2.599, 11.116], [9.224, 9.469, 14.669], [5.659, 6.541, 15.246], [2.124, -0.324, 18.435], [3.22, 8.684, 20.526], [3.604, -0.516, 15.837], [9.08, 0.062, 15.97], [8.042, 3.239, 14.602], [1.248, 1.489, 21.13], [1.105, 4.742, 17.62], [3.728, 3.142, 15.805], [10.335, 4.973, 19.455], [5.353, 1.48, 19.357], [6.355, 8.373, 17.642], [10.342, 3.053, 17.742], [3.919, -0.265, 14.064], [4.899, 3.203, 17.531], [4.946, 8.209, 15.664], [7.777, 6.631, 21.33], [6.169, 6.473, 13.412], [3.955, 3.208, 13.663], [9.754, 3.99, 15.0], [10.394, 8.676, 11.843]]}, "run_times": ["melt and quench of 2 cells with the learned potential PET-MAD, 64 runs (180 atoms): 2,372 to 5,645 s each on 4 vCPUs (AMD EPYC, Intel Xeon).", "r²SCAN relaxation, 128 runs (180 atoms): 135 to 1,018 s each on 16 vCPUs (AMD EPYC, Intel Xeon).", "HSE06 single point, 4 runs (180 atoms): 771 to 895 s each on 16 vCPUs (AMD EPYC)."]}